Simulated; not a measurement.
{"title": "an adsorbed NbF₃ taking F from the terrace, and leaving as NbF₄, on Nb(110) with 9 F on the cell's terrace", "sort": "a metal adatom's uptake of a ligand, and its desorption", "process": "chemical etching, by neutral molecules or atoms in a vacuum, with no ions, light or solvent", "equation": "*NbF₃ + *F → NbF₄(g)", "notation": "A star marks an atom or group that is bound to the metal, and (g) one molecule in the gas. The adatom is written with every ligand that touches it, whether or not that also touches the terrace.", "surface": "Nb(110), with one Nb adatom as *NbF₃, and 9 further F on the terrace in each cell (7.3 per nm²). A learned potential relaxed 240 arrangements, and DFT 3 of the lowest that have just those ligands on the adatom, a further F near it and a whole terrace. The lowest that kept those ligands and the terrace in DFT began the search for paths. But the energies count from a form that r²SCAN+rVV10 puts about 0.22 eV lower. It came from a later check, which compared the minima that DFT had already met with any new ones that a learned potential proposed and DFT relaxed, with the further F at any distance. Another may be lower still.", "series": [{"series": "A metal's adatom takes a ligand from the terrace and desorbs (the element that it takes: F; the atoms of that element that it already has: 3; its other ligands, which are O atoms: 0; the atoms of that element on the cell's terrace: 9)", "what_changes": "the metal and its face", "here": "Nb on Nb(110)"}, {"series": "A metal's adatom takes a ligand from the terrace and desorbs (the metal and its face: Nb on Nb(110); the element that it takes: F; its other ligands, which are O atoms: 0; the atoms of that element on the cell's terrace: 9)", "what_changes": "the atoms of that element that it already has", "here": 3}, {"series": "A metal's adatom takes a ligand from the terrace and desorbs (the metal and its face: Nb on Nb(110); the element that it takes: F; the atoms of that element that it already has: 3; its other ligands, which are O atoms: 0)", "what_changes": "the atoms of that element on the cell's terrace", "here": 9}], "method": {"slab": "The slab was cut from the bulk crystal, with 4 atomic layers. The lowest 2 are held at the bulk's places. For this record DFT relaxed all but the 32 held atoms of the slab's 77 (Nb₆₅F₁₂), in a periodic cell of 11.41 by 11.41 Å at 109° (1.23 nm²) that is 22.5 Å high.", "dft": "Plane-wave PAW DFT, with a cutoff of 570 eV (around which the plane waves fade out), a 3×3 mesh of k-points centred on Γ, Gaussian smearing of 0.2 eV and a dipole correction. Each gas is one molecule in a box, at the same cutoff. Structures were converged on r²SCAN+rVV10's own forces, to 0.03 eV/Å unless a doubt says otherwise, by our optimiser, in which a learned potential only chooses the next point. Each energy is then a single point with a search for lower electronic states, magnetic ones included. The values in rev-vdW-DF2 and RPBE are such single points on r²SCAN+rVV10's structures, and not those methods' own minima or saddles. RPBE has no dispersion term, so can put a state that dispersion binds, as it does a large adsorbed molecule, far too high.", "search": "Paths were searched with the potential PET-MAD (PET-MAD-S 1.6, learned from r²SCAN without spin), with D3(BJ) added. From 4 choices of reacting atoms it relaxed 404 poses with the bonds half made, tried to climb from 47 of them to saddles, and drove the bonds from 40 other starts, and found 51 paths, repeats included. The choices were of these sorts: with F pulled along the terrace; with F pulled off the terrace. 10 of the lowest paths were then tried in DFT. The record gives the lowest, preferring those without side reactions. Each saddle has a negative curvature in DFT, and was followed down on both sides. A lower path, or another reaction altogether, may exist. Beside those counts, a second search from 70 new starts, with another learned potential, offered DFT three further paths. The path that is given came from it. The path leaves out a move of over 1 Å on the terrace. So a learned potential tried 363 hops, turns and uptakes, in search of a whole route, with any minima that the terrace's symmetry or an exchange of like atoms relates taken as one. DFT sized 3 routes, by a few steps of relaxation at new minima, and across the proposed modes of new saddles.", "zero_point_terms": "They are harmonic, from the vibrations of 10 atoms at and around the reacting bonds, with all the others held.", "warnings": "The optimiser's points go through the program's interface for dynamics, which can warn of a trajectory's energy whenever the search jumps to an unrelated structure. A real change of electronic state at a given structure shows against its single point, and is then listed as a doubt."}, "known_errors": ["This sort of step hasn't been checked against measurements. In a related check of 14 measured bonds of H, O, Cl and I atoms to metals, r²SCAN+rVV10 overbound by a mean 12% (28% in the four with a halogen), where RPBE erred by 5%.", "In 25 such steps whose site and path were searched again, from other seeds and harder, the barrier moved by a mean 0.09 eV (16%). It fell by 0.1 to 0.2 eV in four, and rose by 0.1 to 0.5 eV in six. ", "Energies are electronic ones, extrapolated to no smearing, with no zero-point, thermal or entropy terms and no spin–orbit coupling. They hold for this slab and coverage, and the slab's size wasn't varied for this case.", "The adatom stands for one that a step edge, an ion or earlier etching has supplied, and the cost of making it isn't included. Real metals often etch through a thicker reacted layer, or as dimers and trimers, which weren't calculated."], "doubts": ["The leaving molecule has an open shell, for which semilocal DFT without spin–orbit coupling is less sure. That bears only on the energies to the gas.", "Some of these results are doubtful; see the notes after them."], "reacting_bonds": {"mechanism_searched": "The adatom binds one more F, which may also stay bound to the terrace. The path ends at the adsorbed NbF₄, if that has a minimum, and the desorption is then given only as an energy.", "bonds_to_form": ["Nb65–F70"], "bonds_free_to_break_or_stay": ["Nb54–F70", "Nb50–F70"]}, "outcome": "Two saddles were found on the path. The step's largest rise is from the surface before the step to the products apart. The barrier's saddle is that of the approach across the terrace, with the new bond's atoms still 3.4 Å apart. The barrier counts from before a move of 2.8 Å to the path's start, whose own saddle wasn't located. At the path's end the new ligand is on 2 terrace atoms.", "values": [{"quantity": "barrier", "definition": "The energy of saddle 2 less that of the surface before the step. It's the path's largest rise from a minimum to a later saddle. The path itself starts 0.27 eV above the latter, and no saddle between those two was converged. Each method takes its own largest such value, among the sound states that it calculated, so in RPBE it's from the surface before the step to saddle 1.", "eV": {"r²SCAN+rVV10": 0.65, "rev-vdW-DF2": 0.38, "RPBE": 0.36}, "agreement": "The slab's 2 methods with dispersion span 0.27 eV, or 42% of r²SCAN+rVV10's value.", "zero_point_term_to_add_eV": {"r²SCAN+rVV10": -0.03}}, {"quantity": "reverse barrier", "definition": "The energy of saddle 2 less that of the path's end. It's the largest such rise on the way back from the path's end, from a minimum that has the new bond, and before any clearly lower one that lacks it. Each method takes its own largest such value, among the sound states that it calculated, so in RPBE it's from the path's end to saddle 1.", "eV": {"r²SCAN+rVV10": 0.44, "rev-vdW-DF2": 0.35, "RPBE": 0.45}, "agreement": "The slab's 2 methods with dispersion span 0.09 eV, or 20% of r²SCAN+rVV10's value.", "zero_point_term_to_add_eV": {"r²SCAN+rVV10": -0.02}}, {"quantity": "largest rise", "definition": "Each method's own largest rise from one state to a later one, between the reactants and the products, among the states that it calculated. In r²SCAN+rVV10 it's from the surface before the step to the products apart.", "eV": {"r²SCAN+rVV10": 3.35, "rev-vdW-DF2": 2.71, "RPBE": 1.36}, "agreement": "The slab's 2 methods with dispersion span 0.64 eV, or 19% of r²SCAN+rVV10's value.", "zero_point_term_to_add_eV": {"r²SCAN+rVV10": -0.03}}, {"quantity": "reaction energy", "definition": "The energy of the products apart less that of the surface before the step. It's negative where the step releases energy. The surface after is the lowest of 4 relaxed forms.", "eV": {"r²SCAN+rVV10": 3.35, "rev-vdW-DF2": 2.71, "RPBE": 1.27}, "agreement": "The slab's 2 methods with dispersion agree on the sign, and span 0.64 eV, or 19% of r²SCAN+rVV10's value. RPBE, without dispersion, has the same sign as r²SCAN+rVV10.", "zero_point_term_to_add_eV": {"r²SCAN+rVV10": -0.03}}, {"quantity": "reaction energy before anything leaves", "definition": "The energy of the path's end less that of the surface before the step. The path's end may not be the adsorbed product's lowest form.", "eV": {"r²SCAN+rVV10": 0.22, "rev-vdW-DF2": 0.03, "RPBE": -0.09}, "agreement": "The slab's 2 methods with dispersion agree on the sign, and span 0.19 eV, or 86% of r²SCAN+rVV10's value. RPBE, without dispersion, has the opposite sign to r²SCAN+rVV10.", "zero_point_term_to_add_eV": {"r²SCAN+rVV10": -0.02}}, {"quantity": "desorption energy of what leaves", "definition": "The energy of the products apart less that of the path's end. It includes the surface's relaxation afterwards, and no barrier to it was searched for. The path's end may not be the adsorbed product's lowest form.", "eV": {"r²SCAN+rVV10": 3.13, "rev-vdW-DF2": 2.68, "RPBE": 1.36}, "agreement": "The slab's 2 methods with dispersion agree on the sign, and span 0.45 eV, or 14% of r²SCAN+rVV10's value. RPBE, without dispersion, has the same sign as r²SCAN+rVV10.", "zero_point_term_to_add_eV": {"r²SCAN+rVV10": -0.01}}, {"quantity": "reaction energy to the lowest adsorbed product found", "definition": "The energy of the lowest adsorbed product of a separate search, to which no path was calculated, less that of the surface before the step. In it the adatom is on 4 terrace atoms, and has F at 1.88 Å (clear of the terrace), F at 2.01 Å (on 1 terrace atom), F at 2.03 Å (on 1 terrace atom) and F at 2.07 Å (on 1 terrace atom).", "eV": {"r²SCAN+rVV10": -0.04, "rev-vdW-DF2": -0.26, "RPBE": -0.41}, "agreement": "The slab's 2 methods with dispersion agree on the sign, and span 0.22 eV. RPBE, without dispersion, has the same sign as r²SCAN+rVV10."}, {"quantity": "desorption energy from the lowest adsorbed product found", "definition": "The energy of the products apart less that of this adsorbed product. No barrier to it was searched for.", "eV": {"r²SCAN+rVV10": 3.39, "rev-vdW-DF2": 2.97, "RPBE": 1.68}, "agreement": "The slab's 2 methods with dispersion agree on the sign, and span 0.42 eV, or 12% of r²SCAN+rVV10's value. RPBE, without dispersion, has the same sign as r²SCAN+rVV10."}], "rate_constants": {"about": "log₁₀ of rates in s⁻¹ over one saddle at one site, by harmonic transition-state theory. Each takes its method's energies, and r²SCAN+rVV10's quantum vibrations of the atoms that the zero-point terms cover, with those under 50 cm⁻¹ raised to that. The spread is that of the methods with dispersion. It isn't the whole error, since tunnelling, other paths, anharmonic motion and the other atoms' entropy are left out. None is given where a barrier is too low for the theory, or from a molecule that the method binds by under 3kT. They haven't been checked against measurements, and aren't rates of growth or etching.", "tables": [{"of": "From the surface before the step over saddle 2. The products lie above this saddle, so the whole step can be far slower. In RPBE another of the path's rises is larger, so there the step can be slower than this.", "rates": [{"celsius": 25, "log10_per_second": {"r²SCAN+rVV10": 2.8, "rev-vdW-DF2": 7.5, "RPBE": 9.8}, "spread_in_decades": 4.7}, {"celsius": 250, "log10_per_second": {"r²SCAN+rVV10": 7.5, "rev-vdW-DF2": 10.2, "RPBE": 11.5}, "spread_in_decades": 2.7}, {"celsius": 600, "log10_per_second": {"r²SCAN+rVV10": 10.0, "rev-vdW-DF2": 11.6, "RPBE": null}, "spread_in_decades": 1.6}]}, {"of": "Backwards from the path's end over saddle 2. In RPBE another of the path's rises is larger, so there the step can be slower than this.", "rates": [{"celsius": 25, "log10_per_second": {"r²SCAN+rVV10": 5.7, "rev-vdW-DF2": 7.2, "RPBE": 7.5}, "spread_in_decades": 1.5}, {"celsius": 250, "log10_per_second": {"r²SCAN+rVV10": 8.8, "rev-vdW-DF2": 9.7, "RPBE": 9.9}, "spread_in_decades": 0.9}, {"celsius": 600, "log10_per_second": {"r²SCAN+rVV10": 10.5, "rev-vdW-DF2": 11.0, "RPBE": 11.2}, "spread_in_decades": 0.5}]}]}, "notes": ["In the surface after the step the other adsorbed F atoms are in the lowest arrangement that was relaxed for this record, so the energies to the gas include their rearranging.", "The first search's path had its top at +0.65 eV from the surface before the step in r²SCAN+rVV10, and a saddle at which none of the step's bonds was clearly changing. So the search was repeated from another seed. That gave a path whose saddles and end reach +0.65 eV, and whose reaction energy, with any further reactions, is +3.35 eV. It was less sound or not clearly better, so this record gives the first. The first's reaction energy is +3.35 eV."], "states": {"about": "All of these are r²SCAN+rVV10's, unless a key names another method. An atom's number is its place in the cell, and a bonded neighbour is any atom within about 1.3 times the sum of the covalent radii, which at a saddle can be a mere contact. Energies count from the surface before the step, with any arriving gas far away. An imaginary wavenumber is from DFT's curvature along a direction that the optimiser's model gave, so its size is a lower limit. Atoms' moments are Hirshfeld's. Where a molecule has no bound empty level, its LUMO is a state of its box. A d band's centre is taken from 10 eV below the Fermi level to 5 eV above. The dipole is the whole cell's, and is positive where its positive end is on top.", "in_order": [{"state": "the surface before the step", "is": "a minimum", "energy_eV": 0.0, "lengths_Å": {"Nb65–F70": 4.45, "Nb54–F70": 2.19, "Nb50–F70": 4.5}, "bonded_neighbours_Å": {"Nb50": "F72 2.22, 10 Nb at 2.78 to 3.32", "Nb54": "F70 2.19, F77 2.22, 10 Nb at 2.77 to 3.36", "Nb65": "F66 1.88, F67 2.09, F68 2.12, Nb52 2.44, Nb56 3.10, Nb49 3.20, Nb53 3.29", "F70": "Nb54 2.19, Nb58 2.22, Nb53 2.25"}, "bader_charges_e": {"Nb50": 0.15, "Nb54": 0.42, "Nb65": 1.28, "F70": -0.76}, "moments_muB": {"cell": 0.19, "Nb50": 0.0, "Nb54": 0.0, "Nb65": 0.4, "F70": 0.0}, "work_function_eV": 4.62, "d_band_centres_from_the_fermi_level_eV": {"Nb50": 0.65, "Nb54": 0.66, "Nb65": 0.41}, "dipole_e_Å": 0.07}, {"state": "the path's start", "is": "a minimum", "energy_eV": 0.27, "lengths_Å": {"Nb65–F70": 3.92, "Nb54–F70": 2.18, "Nb50–F70": 2.19}, "other_bonds_since_the_reactants": "Nb49–F70 formed, and Nb53–F67, Nb53–F70, Nb56–F68 and Nb58–F70 parted"}, {"state": "saddle 1", "is": "a saddle", "energy_eV": 0.54, "lengths_Å": {"Nb65–F70": 3.75, "Nb54–F70": 2.16, "Nb50–F70": 2.19}, "angles_deg": {"Nb54–F70–Nb65": 105, "Nb50–F70–Nb65": 131}, "imaginary_wavenumber_per_cm": 120, "bonded_neighbours_Å": {"Nb50": "F70 2.19, F72 2.24, 10 Nb at 2.75 to 3.34", "Nb54": "F70 2.16, F77 2.26, 10 Nb at 2.78 to 3.38", "Nb65": "F66 1.96, F67 1.99, F68 2.04, Nb52 2.60, Nb53 2.85, Nb49 2.99, Nb56 3.19", "F70": "Nb54 2.16, Nb50 2.19, Nb49 2.32"}, "bader_charges_e": {"Nb50": 0.44, "Nb54": 0.47, "Nb65": 1.26, "F70": -0.76}, "work_function_eV": 4.44, "dipole_e_Å": 0.2, "other_bonds_since_the_reactants": "Nb49–F70 formed, and Nb53–F67, Nb53–F70, Nb56–F68 and Nb58–F70 parted"}, {"state": "intermediate 1", "is": "a minimum", "energy_eV": 0.41, "lengths_Å": {"Nb65–F70": 3.67, "Nb54–F70": 2.15, "Nb50–F70": 2.18}, "other_bonds_since_the_reactants": "Nb49–F70, Nb51–F66, Nb52–F66 and Nb56–F66 formed, and Nb53–F67, Nb53–F70, Nb56–F68 and Nb58–F70 parted"}, {"state": "saddle 2", "is": "a saddle", "energy_eV": 0.65, "lengths_Å": {"Nb65–F70": 3.36, "Nb54–F70": 2.2, "Nb50–F70": 2.17}, "angles_deg": {"Nb54–F70–Nb65": 109, "Nb50–F70–Nb65": 135}, "imaginary_wavenumber_per_cm": 77, "bonded_neighbours_Å": {"Nb50": "F70 2.17, F72 2.25, 10 Nb at 2.75 to 3.31", "Nb54": "F70 2.20, F77 2.26, 10 Nb at 2.76 to 3.35", "Nb65": "F67 1.90, F66 1.98, F68 1.98, Nb52 2.73, Nb49 2.86, Nb53 2.90, Nb56 3.58", "F70": "Nb50 2.17, Nb54 2.20, Nb49 2.36"}, "bader_charges_e": {"Nb50": 0.45, "Nb54": 0.45, "Nb65": 1.36, "F70": -0.77}, "work_function_eV": 4.37, "dipole_e_Å": 0.24, "other_bonds_since_the_reactants": "Nb49–F70 and Nb52–F66 formed, and Nb49–F67, Nb53–F67, Nb53–F70, Nb56–F68 and Nb58–F70 parted"}, {"state": "the path's end", "is": "a minimum", "energy_eV": 0.22, "lengths_Å": {"Nb65–F70": 2.12, "Nb54–F70": 2.29, "Nb50–F70": 2.48}, "bonded_neighbours_Å": {"Nb50": "F72 2.24, F70 2.48, 11 Nb at 2.77 to 3.57", "Nb54": "F77 2.25, F70 2.29, 11 Nb at 2.79 to 3.63", "Nb65": "F67 1.90, F68 2.02, F66 2.05, F70 2.12, Nb49 2.47, Nb53 3.17, Nb52 3.27, Nb50 3.57, Nb54 3.63", "F70": "Nb65 2.12, Nb54 2.29, Nb50 2.48"}, "bader_charges_e": {"Nb50": 0.4, "Nb54": 0.45, "Nb65": 1.75, "F70": -0.77}, "work_function_eV": 4.68, "dipole_e_Å": 0.03, "other_bonds_since_the_reactants": "Nb50–Nb65, Nb52–F66 and Nb54–Nb65 formed, and Nb49–F67, Nb52–Nb65, Nb53–F67, Nb53–F70, Nb56–Nb65, Nb56–F68 and Nb58–F70 parted"}, {"state": "the surface after the step", "is": "a minimum", "bonded_neighbours_Å": {"Nb50": "F76 2.21, 10 Nb at 2.71 to 3.35", "Nb54": "F72 2.25, F71 2.26, 10 Nb at 2.71 to 3.35"}, "bader_charges_e": {"Nb50": 0.2, "Nb54": 0.36}, "work_function_eV": 4.49, "dipole_e_Å": 0.15}, {"state": "the leaving gas", "is": "a molecule of NbF₄", "lengths_Å": {"Nb65–F70": 1.86}, "bonded_neighbours_Å": {"Nb65": "F70 1.86, F67 1.86, F68 1.86, F66 1.86", "F70": "Nb65 1.86"}, "bader_charges_e": {"Nb65": 2.58, "F70": -0.64}, "moments_muB": {"molecule": 1.0, "Nb65": 0.86}, "homo_lumo_gap_eV": {"r²SCAN+rVV10": 1.98}}]}, "structures": {"about": "Positions in Å of the reacting groups and the atoms that hold them, with the vacuum along +z. The minima and saddles are r²SCAN+rVV10's. The slab is periodic in its plane, so two bonded atoms may be printed a cell apart.", "the path's start": "Nb49 3.77 5.36 13.16; Nb50 2.89 8.04 12.96; Nb52 4.68 2.62 12.78; Nb53 6.72 5.32 13.01; Nb54 5.80 8.06 12.98; Nb56 7.50 2.74 12.89; Nb65 5.53 3.57 15.12; F66 6.07 2.13 16.21; F67 3.97 4.83 15.27; F68 6.45 5.38 15.15; F70 4.35 7.23 14.38", "saddle 1": "Nb49 3.76 5.36 13.17; Nb50 2.88 8.07 12.97; Nb52 4.69 2.60 12.81; Nb53 6.69 5.31 13.01; Nb54 5.79 8.06 12.98; Nb56 7.56 2.74 12.84; Nb65 5.45 3.73 15.03; F66 5.71 1.80 15.28; F67 3.91 4.95 15.32; F68 6.52 5.46 15.18; F70 4.34 7.25 14.37", "saddle 2": "Nb49 3.87 5.32 13.02; Nb50 2.88 8.04 12.96; Nb52 4.72 2.63 12.96; Nb53 6.70 5.34 13.01; Nb54 5.80 8.05 12.97; Nb56 7.56 2.72 12.82; Nb65 5.27 4.09 15.20; F66 5.15 2.12 15.22; F67 3.69 5.01 15.75; F68 6.81 5.32 15.27; F70 4.32 7.21 14.36", "the path's end": "Nb49 3.84 5.25 12.58; Nb50 2.95 7.99 13.03; Nb52 4.71 2.68 13.16; Nb53 6.74 5.39 12.97; Nb54 5.76 8.04 13.06; Nb56 7.54 2.72 12.90; Nb65 4.31 5.35 15.01; F66 4.72 3.35 15.24; F67 2.65 5.37 15.93; F68 6.32 5.52 15.08; F70 4.50 7.45 14.88"}, "notes_on_the_results": {"doubts": ["At saddle 2 none of the step's own bonds is clearly forming or breaking: each is either well beyond a bond's length or little changed by the unstable mode, in which F67 moves most. So it's either a very loose saddle or that of another motion on the way, such as a group's turning. Values that rest on it are this path's, and a better path may lie lower.", "The single point of the surface before the step has a force of 0.17 eV/Å, where the run that made its structure had 0.02. That run had no spin, and the single point has moments."]}, "run_times": ["search for an adatom's site with the learned potential PET-MAD and D3(BJ), 2 runs (77 atoms): 688 to 742 s each on 16 vCPUs (AMD EPYC).", "r²SCAN+rVV10 relaxation, with the learned potential PET-MAD choosing the steps, 10 runs (72 to 77 atoms): 182 to 660 s each on 16 vCPUs (AMD EPYC, AMD EPYC 9755, Intel Xeon).", "r²SCAN+rVV10 single point, with a search for lower electronic states, 20 runs (72 to 77 atoms): 915 to 4,142 s each on 16 vCPUs (AMD EPYC, AMD EPYC 9755, Intel Xeon).", "r²SCAN+rVV10 relaxations of a molecule in the DFT code, from several shapes and spins (5 atoms): 522 s on 8 vCPUs (AMD EPYC).", "starts for a second search with the learned potential PET-MAD and D3(BJ), 3 runs (77 atoms): 165 to 386 s each on 8 vCPUs (AMD EPYC, Intel Xeon).", "searches for saddles and their ends with a learned potential, and not DFT, 10 runs (77 atoms): 23 to 97 s each on one shared H100.", "single points on a second search's paths with the learned potential PET-MAD and D3(BJ), 3 runs (77 atoms): 60 to 112 s each on 4 vCPUs (AMD EPYC, Intel Xeon).", "search for the step's paths with the learned potential PET-MAD and D3(BJ), 3 runs (77 atoms): 2,054 to 3,018 s each on 16 vCPUs (AMD EPYC).", "r²SCAN+rVV10 search for saddles and their ends in the DFT code, with the learned potential PET-MAD choosing the steps, 2 runs (77 atoms): 9,323 to 10,116 s each on 16 vCPUs (AMD EPYC, Intel Xeon).", "relaxations with the learned potential PET-MAD and D3(BJ) (72 atoms): 464 s on 8 vCPUs (AMD EPYC).", "r²SCAN+rVV10 relaxation of a molecule in the DFT code, with the learned potential PET-MAD choosing the steps, 3 runs (5 atoms): 64 to 329 s each on 8 vCPUs (Intel Xeon).", "r²SCAN+rVV10 single point of a molecule in the DFT code, with a search for lower electronic states, 3 runs (5 atoms): 63 to 112 s each on 8 vCPUs (AMD EPYC, Intel Xeon).", "rev-vdW-DF2 single point of a molecule in the DFT code, with a search for lower electronic states (5 atoms): 46 s on 8 vCPUs (AMD EPYC).", "RPBE single point of a molecule in the DFT code, with a search for lower electronic states (5 atoms): 27 s on 8 vCPUs (AMD EPYC).", "rev-vdW-DF2 single point, with a search for lower electronic states (77 atoms): 330 s on 32 vCPUs (Intel Xeon 6975P-C).", "RPBE single point, with a search for lower electronic states (77 atoms): 404 s on 32 vCPUs (AMD EPYC 9755).", "rev-vdW-DF2 single points on 4 structures in the DFT code, with a search for lower electronic states, 2 runs (77 atoms): 2,839 to 3,077 s each on 16 vCPUs (AMD EPYC 9755).", "RPBE single points on 4 structures in the DFT code, with a search for lower electronic states, 2 runs (77 atoms): 2,723 to 3,542 s each on 16 vCPUs (AMD EPYC 9755).", "r²SCAN+rVV10 force constants by finite differences in the DFT code, 8 runs (72 to 77 atoms): 1,910 to 5,503 s each on 16 vCPUs (AMD EPYC, AMD EPYC 9755, Intel Xeon, Intel Xeon 6975P-C).", "r²SCAN+rVV10 force constants by finite differences in the DFT code (5 atoms): 333 s on 8 vCPUs (AMD EPYC).", "r²SCAN+rVV10 relaxation, with the learned potential PET-MAD choosing the steps, 3 runs (77 atoms): 1,018 to 1,665 s each on 32 vCPUs (AMD EPYC 9755, Intel Xeon 6975P-C).", "r²SCAN+rVV10 single point, with a search for lower electronic states, 3 runs (77 atoms): 742 to 1,036 s each on 32 vCPUs (AMD EPYC 9755).", "rev-vdW-DF2 single point, with a search for lower electronic states (77 atoms): 763 s on 16 vCPUs (AMD EPYC 9755).", "RPBE single point, with a search for lower electronic states (77 atoms): 637 s on 16 vCPUs (AMD EPYC 9755).", "relaxations with a learned potential, and not DFT (77 atoms): 1 s on one shared H100.", "r²SCAN+rVV10 rough relaxation of a proposed saddle across its mode in the DFT code, with the learned potential PET-MAD choosing the steps, 6 runs (77 atoms): 206 to 266 s each on 16 vCPUs (AMD EPYC 9755).", "r²SCAN+rVV10 rough relaxation of a proposed minimum in the DFT code, with the learned potential PET-MAD choosing the steps, 2 runs (77 atoms): 201 to 292 s each on 16 vCPUs (AMD EPYC 9755)."]}